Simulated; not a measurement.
{"formula": "LaNi3Zn9", "space_group": "C2/m", "property": "optical response and colour of a metal", "method": {"name": "r²SCAN", "program": "dft", "known_error": "In our tests on 21 metals, its reflectance near 633 nm missed the measured one by 4 percentage points in the median, but by 19 to 28 in copper, TiN and AuAl₂, and in an earlier test by 38 in VN."}, "notes": ["The spectrum is that of independent particles, without local fields or spin–orbit coupling. The free electrons' damping isn't calculated, but taken as 0.1 eV. The transitions between bands are smeared by 0.1 eV, and their lifetimes, which would smooth peaks and dips, are left out.", "A reflectance is a flat surface's at normal incidence, and the colour is that of its mirror reflection in daylight. They and ε are means over polarisations. The film is free-standing and has that mean ε, and the sunlight is AM1.5G. The sphere is far smaller than the wavelength, and a value for a range is a mean over photon energy. The dip is the lowest clear local minimum from 390 to 750 nm, and its place is only rough.", "r²SCAN misplaces the f levels of La, so the transitions from or to them are unreliable.", "The lowest plasmon is taken as the first energy at which ε₁ rises through zero with an ε₂ under 2, or under 5 if that zero is sharp. The strongest peak of energy loss can lie far higher. Over 8 eV ε₁ often grazes zero, so the plasmon can be many eV wide, and another zero could have counted. Its energy hasn't been tested against measurement."], "values": {"unscreened_plasma_energy_of_free_electrons_eV": 3.98, "least_unscreened_plasma_energy_over_polarisations_eV": 3.57, "polarisation_of_plasmon_and_onset": "in the direction in which the crystal conducts best", "lowest_plasmon_eV": 12.97, "interband_onset_eV": null, "reflectance_percent": {"450 nm": 59, "550 nm": 57, "633 nm": 57, "650 nm": 58}, "permittivity_at_633_nm": {"ε1": -3.3, "ε2": 19}, "dip_in_reflectance": {"wavelength_nm": 580, "reflectance_percent": 56}, "interband_ε2": {"0.5 eV": 132, "0.75 eV": 65, "1 eV": 36, "1.25 eV": 25, "1.5 eV": 21, "2 eV": 19, "3 eV": 13, "5 eV": 6.7}, "plasmonic_quality_−ε1/ε2_at_633_nm": 0.18, "colour_CIELAB": {"L*": 80, "a*": 0, "b*": -2, "C*": 2}, "sunlight_absorbed_by_an_opaque_piece_percent": 35, "daylight_through_a_10_nm_film_percent": 22, "width_of_hyperbolic_range_eV": 0.0, "absorption_of_a_small_sphere_in_water_um2_per_um3": {"400 to 700 nm": 15, "700 to 1350 nm": 5.0}, "mean_interband_ε2_from_800_to_2500_nm": 49}, "structure": {"cell": {"a": 4.934, "b": 12.463, "c": 6.627, "beta": 111.29}, "sites": [["La", "2a", 0, 0, 0], ["Ni", "2c", 0, 0, 0.5], ["Ni", "4e", 0.25, 0.25, 0], ["Zn", "2d", 0, 0.5, 0.5], ["Zn", "8j", 0.1142, 0.3823, 0.225], ["Zn", "8j", 0.1575, 0.1783, 0.3423]], "relaxed_in": "r²SCAN", "starting_structure": "a calculated one from the Alexandria database"}, "ground_state": {"method": "r²SCAN", "program": "dft", "energy_above_hull_meV_per_atom": 47, "magnetic_order": "none"}, "notes_on_the_results": {"notes": ["The free electrons' plasma energy is 3.98 eV (4.3 nearly perpendicular to the ab plane, 4.0 along b and 3.6 at 6° from a). The plasmon is given for light polarised in the direction in which the crystal conducts best. With the transitions between bands, the lowest plasmon lies at 12.97 eV, where that polarisation's ε₁ rises through zero and ε₂, with the free electrons' part, is 0.93.", "For light polarised in the direction in which the crystal conducts best, the ε₂ of the transitions between bands is already over 1 at 0.3 eV, the lowest energy that is looked at, so no onset is given. A clear window, in which it stays under 1 just above the plasmon, is looked for only where the plasmon lies under 5 eV.", "At 633 nm, by axis, ε is −7.7 + 18i nearly perpendicular to the ab plane, −4.5 + 17i along b and 2.2 + 21i at 8° from a. Depending on the polarisation, the reflectance runs from 53 to 62%, a contrast of 8 points by the unrounded values.", "The absorption of a small sphere of it in water has no strong, clear peak between 0.5 and 5 eV, but rises to 79 μm² per μm³ by 5 eV. The sphere's plasmon needs ε₁ near −3.5 and a small ε₂.", "From 1.68 eV to 2.40 eV, ε₁ is negative for one polarisation and positive for another. But to count as hyperbolic it has to be larger in size than ε₂ in both, and no such range is 0.05 eV wide. Within that stretch it comes nearest at 2.08 eV, where ε is −6.1 + 18i nearly perpendicular to the ab plane and 3.3 + 22i at 9° from a."]}, "run_times": {"this_property": ["r²SCAN single point with independent-particle optics (13 atoms, 375 k-points, 174 bands, k·p interpolation between the k-points): 84 s on 16 vCPUs (AMD EPYC)."]}}